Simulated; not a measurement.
{"formula": "La2NBr2F", "space_group": "Ibam", "property": "point defect", "of": {"defect": "La vacancy"}, "method": {"name": "DD-RSH-CAM supercell at one k-point, with the atoms held where r²SCAN left them after a search in PBEsol, and corrected for its size", "program": "VASP 6.6.1, with our DFT code for the band gap and the permittivities, and pydefect 0.10.1 for the correction"}, "notes": ["Charges from +3 to −3 were calculated, in a supercell of 60 atoms whose images lie 12.0 Å apart. There, at one mean-value k-point, away from Γ, VASP relaxed 50 defect structures with PBEsol, and then, with r²SCAN, the best at each charge that the defect held. A relaxation stops, often at its first step in the second functional, once it is predicted to gain under 4 meV more in the first or 8 meV in the second, and that gain is counted. One that runs out of steps may have up to 50 meV left. The size correction (after Kumagai and Oba) uses a static permittivity of 12.2 to 18.1 by axis.", "At a charge of −1 or above, the vacancy's holes can bond the anions around it in many ways. So further starting structures brought those anions together, or moved one towards the empty site. The most promising new structures, if any, were also relaxed in r²SCAN, and count where it finds them clearly lower. A still lower one isn't ruled out. Much of the conduction-band bottom lies on La, whose 4f levels r²SCAN misplaces, so the defect's levels are less sure than usual.", "Each charge's spin was chosen at a k-point that splits degenerate levels, and in PBEsol unless another came close there, so a higher one may be the true one. Only the nearest neighbours are listed, so longer bonds may be left out.", "In our tests on seven alkali halides, DD-RSH-CAM's gap was within 0.45 eV of the measured one in five, and 0.8 and 1.3 eV too wide in the two fluorides. So this gap may be too wide, and levels may lie nearer one edge or both than is given.", "The remaining notes are on the crystal's structure and ground state.", "The gap of a halide in r²SCAN is typically 25 to 35% too narrow, by our tests."], "caution": "Some of these results are doubtful; see the notes after them.", "values": {"host_band_gap_eV": 4.56, "stable_charges": [3, 2, 1, -3], "transition_levels": [{"charges": "+3/+2", "above_valence_band_eV": 1.7, "below_conduction_band_eV": 2.86}, {"charges": "+2/+1", "above_valence_band_eV": 2.51, "below_conduction_band_eV": 2.04}, {"charges": "+1/-3", "above_valence_band_eV": 2.63, "below_conduction_band_eV": 1.93}]}, "structure": {"cell": {"a": 6.016, "b": 14.862, "c": 5.983}, "sites": [["La", "8j", 0.2154, 0.0838, 0], ["N", "4a", 0, 0, 0.25], ["Br", "8j", 0.2323, 0.3193, 0], ["F", "4b", 0.5, 0, 0.25]], "relaxed_in": "r²SCAN", "starting_structure": "a calculated one, made by putting other elements into a structure from the Materials Project or the Crystallography Open Database and relaxing it with the learned potential PET-OMat"}, "ground_state": {"method": "r²SCAN", "program": "our DFT code", "energy_above_hull_meV_per_atom": 0, "magnetic_order": "none"}, "notes_on_the_results": {"notes": ["VASP then ran DD-RSH-CAM on seven of the defect's structures and on the perfect cell, with the atoms held. Those are the states that were stable in r²SCAN or might become so, and the hybrid hasn't tested any other charge. The valence-band top is the perfect cell's highest level, moved by r²SCAN's step from its k-point to the true top, and the gap of 4.6 eV is DD-RSH-CAM's by our DFT code. DD-RSH-CAM's share of exact exchange falls from 100% at short range to 22% at long range, which is the inverse of the crystal's electronic permittivity, and is half way between at 0.4 Å.", "As the Fermi level rises through the gap, the defect's charge goes from +3 to +2, then +1, then −3. (+3/+2) lies 1.70 eV above the valence-band top and 2.86 eV below the conduction-band bottom. (+2/+1) lies 2.51 eV above the valence-band top and 2.04 eV below the conduction-band bottom. (+1/−3) lies 2.63 eV above the valence-band top and 1.93 eV below the conduction-band bottom. It takes more than one electron at once (negative U), and there the charge 0 lies 0.12 eV higher, −1 lies 0.51 eV higher and −2 lies 0.47 eV higher.", "Counting from the valence-band top, the study from r²SCAN's energies, in HSE06's gap of 3.8 eV, has (+3/+2) at 1.00 eV; (+2/+1) at 1.84 eV; (+1/−3) at 1.99 eV. That puts (+3/+2) 2.76 eV, (+2/+1) 1.92 eV and (+1/−3) 1.77 eV below HSE06's conduction-band bottom.", "At a charge of −3, its 2 nearest N (at first 2.34 Å away) move about 0.3 Å outwards, and its 2 nearest F (at first 2.59 Å away) move about 0.25 Å outwards. At a charge of +1, with two unpaired electrons and 78% of the atoms' spin on two N, its 2 nearest N (at first 2.34 Å away) move about 0.45 Å inwards, and its 2 nearest F (at first 2.59 Å away) move about 0.25 Å outwards, and two N have formed a bond of 1.24 Å. At a charge of +2, with one unpaired electron and 95% of the atoms' spin on two N and one La, one N atom nearby moves 1.3 Å, and then has 1 N at 1.17 Å. At a charge of +3, one N atom nearby moves 1.4 Å towards the site, and then has 1 N at 1.12 Å, while one other N atom moves 1.1 Å towards the site.", "At a charge of +3, DD-RSH-CAM leaves a force of 2.6 eV/Å, net of any in the perfect cell, on an atom, so that state might gain up to some tenths of an eV by relaxing.", "In r²SCAN another spin lay about as low at a charge of +1. The hybrid wasn't run with that spin, so such a charge may be more stable than it seems here."], "on_the_method": {"known_error": "This sort of defect wasn't checked systematically, but donors' levels deeper than 0.1 eV were 0.4 eV from measured ones on average, and anion vacancies' 0.2 eV."}}, "run_times": {"this_property": ["Our DFT code, r²SCAN DFPT permittivity and Born charges with their ground state (12 atoms, 32 k-points, further k-points of its own for the field's response): 28 s on 16 vCPUs (Intel Xeon).", "Our DFT code, RPA@r²SCAN dielectric matrix at one q-point with its ground state (12 atoms, 4 k-points, 1,116 empty bands, 150 eV screening cutoff): 41 s on 16 vCPUs (Intel Xeon).", "Our DFT code, DD-RSH-CAM single point (12 atoms, 32 k-points): 54 s on 16 vCPUs (Intel Xeon).", "Our DFT code, DD-RSH-CAM's screened stand-in single point with band energies (12 atoms, 32 k-points, bands at 1 k-point): 2.2 min on 16 vCPUs (Intel Xeon).", "Our DFT code, r²SCAN single point (12 atoms, 32 k-points): 9 s on 4 vCPUs (Intel Xeon).", "Our DFT code, HSE06 single point with band energies (12 atoms, 32 k-points, bands at 1 k-point): 82 s on 16 vCPUs (Intel Xeon).", "Our DFT code, r²SCAN single point with band energies (12 atoms, 64 k-points, bands at 4 k-points): 17 s on 4 vCPUs (Intel Xeon).", "Our DFT code, r²SCAN DFPT Γ-point phonons, permittivity and Born charges with their ground state (12 atoms, 32 k-points, further k-points of its own for the field's response): 37 s on 16 vCPUs (Intel Xeon).", "pydefect, finite-size charge corrections, 60 runs: 1 to 4 s each on 4 vCPUs, summing to 2.3 min.", "Its runs, timed or not, include those on the perfect crystal, and the semilocal search for the defect's structures."]}}